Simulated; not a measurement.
{"formula": "Y2AuIn", "space_group": "Fm-3m", "property": "optical response and colour of a metal", "method": {"name": "r²SCAN", "program": "dft", "known_error": "In our tests on 21 metals, its reflectance near 633 nm missed the measured one by 4 percentage points in the median, but by 19 to 28 in copper, TiN and AuAl₂, and in an earlier test by 38 in VN."}, "notes": ["The spectrum is that of independent particles, without local fields or spin–orbit coupling. The free electrons' damping isn't calculated, but taken as 0.1 eV. The transitions between bands are smeared by 0.1 eV, and their lifetimes, which would smooth peaks and dips, are left out.", "A reflectance is a flat surface's at normal incidence, and the colour is that of its mirror reflection in daylight. They and ε are means over polarisations. The film is free-standing and has that mean ε, and the sunlight is AM1.5G. The sphere is far smaller than the wavelength, and a value for a range is a mean over photon energy. The dip is the lowest clear local minimum from 390 to 750 nm, and its place is only rough.", "r²SCAN puts the filled d bands of Au too high, so any transitions from them begin too low, in a true metal by some tenths of an eV.", "The lowest plasmon is taken as the first energy at which ε₁ rises through zero with an ε₂ under 2, or under 5 if that zero is sharp. The strongest peak of energy loss can lie far higher. Over 8 eV ε₁ often grazes zero, so the plasmon can be many eV wide, and another zero could have counted. Its energy hasn't been tested against measurement."], "caution": "The crystal's structure or ground state is in some doubt; see the notes after the results.", "structure": {"cell": {"a": 7.367}, "sites": [["Y", "8c", 0.25, 0.25, 0.25], ["Au", "4a", 0, 0, 0], ["In", "4b", 0.5, 0.5, 0.5]], "relaxed_in": "r²SCAN", "starting_structure": "a calculated one from the Alexandria database"}, "values": {"unscreened_plasma_energy_of_free_electrons_eV": 3.93, "lowest_plasmon_eV": 11.79, "interband_onset_eV": null, "reflectance_percent": {"450 nm": 50, "550 nm": 47, "633 nm": 45, "650 nm": 46}, "permittivity_at_633_nm": {"ε1": 2.1, "ε2": 14}, "dip_in_reflectance": {"wavelength_nm": 610, "reflectance_percent": 44}, "interband_ε2": {"0.5 eV": 65, "0.75 eV": 21, "1 eV": 15, "1.25 eV": 18, "1.5 eV": 15, "2 eV": 14, "3 eV": 12, "5 eV": 7.4}, "colour_CIELAB": {"L*": 74, "a*": -1, "b*": -3, "C*": 3}, "sunlight_absorbed_by_an_opaque_piece_percent": 47, "daylight_through_a_10_nm_film_percent": 29, "absorption_of_a_small_sphere_in_water_um2_per_um3": {"400 to 700 nm": 17, "700 to 1350 nm": 8.0}, "mean_interband_ε2_from_800_to_2500_nm": 23}, "ground_state": {"method": "r²SCAN", "program": "dft", "energy_above_hull_meV_per_atom": 70, "magnetic_order": "none"}, "notes_on_the_results": {"notes": ["The mean ε₁ first rises through zero at 1.45 eV, but with an ε₂ of 16 that is too damped to count as a plasmon. The lowest zero that is sharp, or has little loss, is the plasmon at 11.79 eV.", "Up to 8 eV, the mean ε₂ of the transitions between bands has local peaks of 8.2 at 5.1 eV and 8.5 at 6.0 eV. It is already over 1 at 0.3 eV, the lowest energy that is looked at, so no onset is given. A clear window, in which it stays under 1 just above the plasmon, is looked for only where the plasmon lies under 5 eV.", "Between 0.5 and 5 eV, a small sphere of it in water absorbs with its most prominent peak at 4.24 eV, where its cross-section for each volume is 70 μm² per μm³ and ε is −1.4 + 5.7i. The sphere's plasmon needs ε₁ near −3.5 and a small ε₂.", "The remaining notes are on the crystal's structure and ground state.", "Another structure of this formula, one from Alexandria in space group P4/mmm, lies 42 meV per atom below the crystal."]}, "run_times": {"this_property": ["r²SCAN single point with independent-particle optics (4 atoms, 9×9×9 k-mesh, 67 bands, k·p interpolation between the k-points): 30 s on 4 vCPUs (Intel Xeon)."]}}